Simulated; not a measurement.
{"formula": "In6SnBi2", "space_group": "Amm2", "property": "electric field gradients and quadrupole couplings", "method": {"name": "r²SCAN+rVV10", "program": "dft", "known_error": "In our tests on 74 crystals, 83 quadrupole couplings of various elements lay typically 10% from the measured ones, and within 25% four times in five, though small ones can be far off."}, "notes": ["The gradients are for atoms at rest. Vzz is the tensor's principal value of largest size. A coupling is the size of eQVzz/h, for the isotope's tabulated quadrupole moment Q (Stone, IAEA, INDC(NDS)-0833, 2021, and for Bi arXiv:2503.19488). A site's number counts its element's sites in the structure's order. The gradients are calculated with harder PAW data than usual, which can change the gradients at elements other than Bi by about a tenth.", "Spin–orbit coupling is left out, which can move the gradients at and beside In, Sn and Bi. In our tests it moved some heavy elements' by next to nothing, and Bi's in Bi₂Se₃ by over half."], "structure": {"cell": {"a": 4.437, "b": 15.881, "c": 7.398}, "sites": [["In", "2a", 0, 0, 0], ["In", "2b", 0.5, 0, 0.3075], ["In", "4d", 0, 0.206, 0.4079], ["In", "4e", 0.5, 0.131, 0.6841], ["Sn", "2a", 0, 0, 0.5868], ["Bi", "4e", 0.5, 0.1661, 0.0925]], "relaxed_in": "r²SCAN+rVV10", "starting_structure": "a calculated one from the Alexandria database"}, "values": {"sites": {"In1": {"Vzz_1e21_V_per_m2": -7.09, "asymmetry": 0.36, "isotope": "115In", "quadrupole_coupling_size_MHz": 132, "highest_NQR_line_MHz": 21.8}, "In2": {"Vzz_1e21_V_per_m2": 3.29, "asymmetry": 0.06, "isotope": "115In", "quadrupole_coupling_size_MHz": 61.5, "highest_NQR_line_MHz": 10.2}, "In3": {"Vzz_1e21_V_per_m2": 5.07, "asymmetry": 0.42, "isotope": "115In", "quadrupole_coupling_size_MHz": 94.6, "highest_NQR_line_MHz": 15.5}, "In4": {"Vzz_1e21_V_per_m2": 2.99, "asymmetry": 0.14, "isotope": "115In", "quadrupole_coupling_size_MHz": 55.8, "highest_NQR_line_MHz": 9.28}, "Sn": {"Vzz_1e21_V_per_m2": 9.61, "asymmetry": 0.09}, "Bi": {"Vzz_1e21_V_per_m2": 17.0, "asymmetry": 0.56, "Vzz_axis": "along b", "isotope": "209Bi", "quadrupole_coupling_size_MHz": 173, "highest_NQR_line_MHz": 28.1}}}, "ground_state": {"method": "r²SCAN+rVV10", "program": "dft", "energy_above_hull_meV_per_atom": 65, "magnetic_order": "none"}, "notes_on_the_results": {"notes": ["By Löwdin's projections, Bi's p orbital along the axis of Vzz holds 0.99 electrons, and the two across it 1.08 each on average. These counts move charge from anions to cations, so they compare only between sites with like neighbours, and to about 0.03 electron. In our tests an imbalance of under 0.2 electron followed the gradient poorly.", "At In1, In2, In3, In4 and Sn, a coarser mesh of k-points may change the gradient by up to a quarter, or by 0.04 × 10²¹ V/m² where it is small."]}, "run_times": {"this_property": ["r²SCAN+rVV10 single point with electric field gradients, 2 runs (9 atoms, 800 eV cutoff): 79 s (1,620 k-points) and 82 s (720 k-points) on 16 vCPUs.", "r²SCAN+rVV10 single point (9 atoms, 324 k-points): 12 s on 16 vCPUs (AMD EPYC).", "Together these used 46 vCPU-minutes."]}}